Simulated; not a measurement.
{"formula": "Nd4S3Br6", "space_group": "C2/c", "property": "dielectric response", "method": {"name": "r²SCAN perturbation theory for the field, and r²SCAN+rVV10 finite displacements for the vibrations, at 0 K", "program": "our DFT code", "known_error": "In our tests against measurements, in r²SCAN, electronic permittivities of main-group and closed-shell compounds were typically 4% too high (65 crystals), and static ones under 20 were 4% off (85, mostly measured at room temperature), but no tested crystal had 4f in the core without being an oxide."}, "notes": ["The indices and the reflectance, at normal incidence, hold well below the gap and above the vibrations, and the polarisability is by Clausius and Mossotti's relation. A single permittivity is a mean over directions, and the single index and the reflectance follow from the mean electronic permittivity. The principal indices are listed lowest first, and the birefringence is their spread.", "Tensors have x along a and y in the plane of a and b, and a Born tensor is that of the atom at its site's listed position, with a row for each direction of the field. An element's sites are numbered in the structure's order.", "The listed frequencies are harmonic, at Γ and transverse, with each degenerate set given once. Stability away from Γ wasn't calculated.", "The remaining notes are on the crystal's structure and ground state.", "Nd is calculated as trivalent, with its 4f electrons held in the core, so their moment and levels are left out. Its PAW file is pslibrary's, regenerated with an added f projector that was set by agreement with VASP.", "The gap in r²SCAN+rVV10 is usually too narrow, but the 4f levels that are left out, above all Pr's and Tb's, can really lie inside a wide gap, and make the real one narrower still."], "values": {"static_permittivity": 17.0, "electronic_permittivity": 5.0, "ionic_permittivity": 12.0, "refractive_index": 2.24, "principal_refractive_indices": [2.18, 2.243, 2.283], "birefringence": 0.103, "reflectance_below_the_gap": 0.146, "electronic_polarisability_Å3_per_formula_unit": 49.0, "static_permittivity_tensor": [[28.4, 0, 3.0], [0, 10.6, 0], [3.0, 0, 12.1]], "electronic_permittivity_tensor": [[5.03, 0, -0.01], [0, 4.75, 0], [-0.01, 0, 5.21]], "born_charges_e": [{"site": "Nd1", "mean": 3.88, "tensor": [[3.73, 0.03, -0.08], [0.12, 3.61, -0.35], [-0.08, 0.04, 4.3]]}, {"site": "Nd2", "mean": 4.13, "tensor": [[4.1, 0.32, 0.06], [0.26, 3.94, 0.18], [0.04, -0.26, 4.36]]}, {"site": "S1", "mean": -2.41, "tensor": [[-2.53, 0, 0.4], [0, -1.75, 0], [0.33, 0, -2.95]]}, {"site": "S2", "mean": -2.44, "tensor": [[-2.41, 0, -0.3], [-0.04, -1.83, -0.22], [-0.28, -0.2, -3.08]]}, {"site": "Br1", "mean": -1.47, "tensor": [[-1.13, -0.11, -0.01], [-0.12, -1.86, 0.53], [-0.01, 0.67, -1.43]]}, {"site": "Br2", "mean": -1.45, "tensor": [[-1.04, -0.25, 0.15], [-0.19, -1.88, -0.68], [0.23, -0.76, -1.43]]}, {"site": "Br3", "mean": -1.45, "tensor": [[-1.99, -0.57, -0.02], [-0.57, -1.11, -0.53], [-0.06, -0.58, -1.25]]}], "infrared_active_frequencies_cm-1": [22, 30, 53, 53, 63, 70, 78, 79, 83, 83, 89, 90, 95, 100, 100, 114, 117, 122, 126, 135, 139, 144, 148, 156, 162, 162, 162, 214, 214, 222, 238, 244, 254, 266, 300, 320], "permittivity_that_each_adds": [6.2, 0.01, 0.0, 0.1, 0.16, 0.33, 0.21, 0.05, 0.19, 0.04, 0.0, 0.18, 0.01, 0.45, 0.01, 0.15, 0.1, 0.17, 0.03, 0.03, 0.32, 0.02, 0.17, 0.5, 0.12, 0.67, 0.23, 0.07, 0.0, 0.04, 0.8, 0.18, 0.04, 0.38, 0.0, 0.05], "other_optical_frequencies_cm-1": [34, 36, 44, 59, 59, 68, 73, 75, 81, 81, 83, 85, 89, 90, 97, 100, 101, 110, 113, 125, 129, 135, 139, 141, 145, 147, 159, 161, 163, 164, 214, 219, 221, 230, 233, 276, 290, 308, 314], "highest_polar_longitudinal_frequency_cm-1": 333}, "structure": {"cell": {"a": 29.376, "b": 6.849, "c": 7.172, "beta": 94.68}, "sites": [["Nd", "8f", 0.057, 0.1917, 0.4836], ["Nd", "8f", 0.1714, 0.1939, 0.0946], ["S", "4e", 0, 0.9452, 0.25], ["S", "8f", 0.1166, 0.0545, 0.7901], ["Br", "8f", 0.0517, 0.3908, 0.1081], ["Br", "8f", 0.156, 0.4045, 0.4469], ["Br", "8f", 0.2355, 0.0855, 0.8118]], "relaxed_in": "r²SCAN+rVV10", "starting_structure": "a measured one from the Crystallography Open Database"}, "ground_state": {"method": "r²SCAN+rVV10", "program": "our DFT code", "energy_above_hull_meV_per_atom": 1, "magnetic_order_without_4f_moments": "none"}, "notes_on_the_results": {"notes": ["Of the 12.0 that the ions add to the mean permittivity, 6.20 comes from the vibration at 22 cm⁻¹ (kinetic energy 77% Br and 22% Nd). The polar vibrations' mean frequency, weighted by what each adds and taken over inverse squares, is 30 cm⁻¹.", "The lowest optical vibration's kinetic energy is 77% Br and 22% Nd, and the highest one's 94% S.", "The structure's symmetry forbids piezoelectricity."]}, "run_times": {"this_property": ["Our DFT code, r²SCAN+rVV10 finite-difference Γ-point phonons with their ground state (26 atoms, 20 k-points): 29 min on 16 vCPUs (Intel Xeon).", "Our DFT code, r²SCAN DFPT permittivity and Born charges with their ground state (26 atoms, 20 k-points, 96-point k-mesh for the field's response in a reduced basis): 7.2 min on 16 vCPUs (AMD EPYC).", "Together these used 9.7 vCPU-hours."]}}